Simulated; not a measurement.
{"material": "amorphous Hf₂₈La₂₆Si₂₃Ta₂₃ oxide", "family": "amorphous high-κ oxides", "design": {"base": "Hf", "second": "La", "second_percent": 26, "third": "Si", "third_percent": 23, "fourth": "Ta", "fourth_percent": 23, "nitrogen": 0}, "nominal_atomic_percent": {"Hf": 9.38, "La": 8.71, "O": 66.5, "Si": 7.71, "Ta": 7.71}, "method": "One cell of this glass, which learned potentials quenched from the melt and DFT then relaxed. One cell's values scatter about the glass's. Springs kept the hot anions from pairing. So fast a quench leaves more disorder than a real glass has, and the composition may really crystallise or unmix. VASP then calculated the cells in r²SCAN+rVV10 at one k-point, without spin. A cell counts as relaxed if no force is over 0.15 eV/Å. A learned potential proposes how the ions follow a strain or a field, and directions in which it slides are pinned. That can leave one cell's modulus a fifth too high. The moduli are Voigt's averages, an upper bound. Neighbours are counted within 1.32 times the cation's usual distance to its three nearest anions, and their means are over the cations. The mean bond length averages each kind of bond's median. The formation energy is from the elements' crystals and molecules, whose runs had their own cutoff and k-meshes, with no correction. The electrons' responses are plain r²SCAN's. The spectrum is of independent electrons on a finer mesh, with the empty bands raised by HSE06's shift. Tauc's line is fitted where α is 30,000 to 200,000 per cm, and no gap is given where it ends well below the cells' lowest transitions. The index is at 633 nm, from ε∞ in a finite field, with that spectrum's dispersion.", "check_against_measurements": {"summary": "Against measurements on dense films and bulk glasses of oxides and oxynitrides, this method's mean error, and its root-mean-square error in a change, were: density 1% low and 5% (45 cases); Young's modulus 18% low and 21% (29 cases); index 1% high and 3% (34 cases); dielectric constant κ 3% low and 37% (76 cases); Tauc gap 13% low and 23% (31 cases, and 1 with no value). Over amorphous materials of all sorts, they were 1% high and 2% for 50 bond lengths, and 1% high and 13% for 53 coordination numbers. No formation energy or thermal conductivity was compared.", "properties": {"density": {"bar": "met", "least_change_taken_as_resolved": "12%"}, "Young's modulus": {"bar": "missed, with an error in a change of 21% (23% among films), against a bar of 11% and 64% for predicting no change", "least_change_taken_as_resolved": "26%"}, "refractive index": {"bar": "missed, with an error in a change of 4.1% among films, against a bar of 3.5% and 19% for predicting no change", "least_change_taken_as_resolved": "7%"}, "dielectric constant κ": {"bar": "missed, with an error in a change of 37% (45% among films), against a bar of 15% and 90% for predicting no change", "least_change_taken_as_resolved": "57%"}, "Tauc gap": {"bar": "missed, with an error in a change of 23%, against a bar of 9% and 39% for predicting no change", "least_change_taken_as_resolved": "26%"}, "mean bond length": {"bar": "missed, with an error in a change of 2.7% among films, against a bar of 2% and 22% for predicting no change", "least_change_taken_as_resolved": "4%"}, "mean coordination number": {"bar": "missed, with an error in a change of 13% (15% among films), against a bar of 10% and 69% for predicting no change", "least_change_taken_as_resolved": "17%"}}}, "atoms_in_the_cell": {"Hf": 9, "La": 8, "O": 64, "Si": 7, "Ta": 8}, "density_g_per_cm3": 6.591, "youngs_modulus_gpa": 88.708, "mean_coordination": 5.781, "mean_bond_length_angstrom": 2.111, "formation_energy_ev_per_atom": -3.431, "bulk_modulus_gpa": 77.28, "shear_modulus_gpa": 33.892, "failures": [], "structure_from_the_learned_potential": {"cubic_cell_side_angstrom": 11.093, "positions_angstrom": {"Hf": [[3.058, 7.635, 3.53], [4.449, 9.725, 9.201], [11.03, 5.673, 3.104], [10.088, 5.161, 11.052], [5.245, 4.925, 5.118], [1.818, 5.524, 6.081], [8.497, 0.801, 3.009], [10.87, 2.617, 4.779], [5.997, 2.741, 7.957]], "La": [[7.951, 9.323, 7.534], [10.968, 2.177, 8.686], [1.91, 7.561, 0.211], [3.205, 2.098, 5.726], [9.012, 5.247, 6.638], [8.623, 8.677, 1.376], [0.959, 10.619, 3.086], [1.233, 9.393, 7.038]], "O": [[7.221, 1.426, 6.928], [7.609, 2.645, 2.99], [7.066, 4.516, 7.889], [9.554, 2.867, 6.677], [4.353, 0.647, 4.262], [3.428, 0.227, 9.875], [0.505, 5.91, 1.271], [5.84, 9.376, 5.723], [10.432, 1.734, 2.758], [5.427, 3.174, 6.058], [4.27, 1.578, 7.846], [9.604, 9.987, 3.259], [8.786, 8.604, 5.509], [9.731, 4.545, 4.417], [11.085, 3.265, 0.066], [10.361, 4.576, 8.888], [9.892, 7.398, 3.39], [5.932, 10.325, 0.535], [7.286, 5.027, 4.858], [1.775, 0.928, 7.776], [9.152, 1.201, 4.956], [1.451, 9.218, 9.524], [3.435, 9.196, 4.784], [8.771, 6.733, 0.187], [2.424, 2.749, 9.474], [9.577, 0.423, 7.492], [0.128, 6.346, 7.141], [10.751, 8.926, 0.53], [4.719, 9.024, 2.5], [7.138, 5.627, 2.191], [3.32, 4.459, 5.591], [2.645, 3.323, 1.508], [8.172, 4.392, 10.752], [0.246, 6.561, 9.91], [5.504, 4.471, 0.539], [1.902, 8.658, 2.308], [4.722, 4.338, 3.233], [8.283, 0.418, 1.063], [9.568, 4.657, 1.967], [1.501, 0.959, 1.402], [4.135, 8.61, 10.917], [4.614, 6.924, 4.718], [1.15, 1.188, 4.829], [0.855, 3.725, 6.107], [6.888, 10.691, 3.431], [3.023, 5.162, 10.728], [3.541, 9.633, 7.418], [10.878, 0.461, 10.1], [3.503, 6.463, 1.911], [6.426, 7.749, 0.871], [5.427, 8.209, 8.113], [1.54, 6.375, 4.245], [10.264, 9.031, 8.214], [1.954, 5.064, 8.369], [4.533, 4.063, 8.747], [0.812, 3.735, 3.3], [0.283, 9.082, 4.905], [6.146, 6.242, 9.677], [6.241, 10.504, 9.005], [8.569, 9.934, 10.077], [2.693, 7.305, 6.701], [5.328, 6.15, 6.905], [7.78, 6.937, 7.702], [6.987, 1.826, 9.73]], "Si": [[8.76, 1.424, 6.542], [9.878, 8.74, 4.38], [3.103, 4.279, 9.39], [2.983, 1.316, 8.812], [6.461, 6.065, 8.105], [0.418, 5.697, 8.592], [5.282, 8.873, 0.95]], "Ta": [[0.831, 2.624, 1.62], [7.246, 0.178, 10.525], [4.472, 8.058, 6.467], [10.747, 9.743, 9.913], [8.079, 4.41, 3.218], [5.209, 10.16, 4.106], [3.96, 4.658, 1.544], [7.007, 5.711, 0.188]]}}, "structure_relaxed_by_dft": {"cubic_cell_side_angstrom": 11.071, "positions_angstrom": {"Hf": [[2.971, 7.608, 3.541], [4.444, 9.628, 9.235], [11.023, 5.595, 3.057], [10.03, 5.112, 11.004], [5.235, 4.942, 5.034], [1.758, 5.49, 6.083], [8.454, 0.761, 3.011], [10.864, 2.586, 4.777], [6.001, 2.907, 7.933]], "La": [[8.09, 9.419, 7.461], [11.027, 2.256, 8.591], [1.899, 7.527, 0.205], [3.207, 2.168, 5.737], [8.827, 5.46, 6.606], [8.661, 8.675, 1.34], [0.904, 10.586, 3.051], [1.343, 9.562, 6.922]], "O": [[7.221, 1.528, 6.959], [7.562, 2.578, 2.973], [6.988, 4.716, 7.93], [9.54, 2.988, 6.629], [4.317, 0.641, 4.324], [3.515, 0.226, 9.855], [0.518, 5.808, 1.214], [5.833, 9.286, 5.739], [10.397, 1.672, 2.75], [5.444, 3.217, 6.03], [4.333, 1.666, 7.855], [9.529, 9.901, 3.342], [8.856, 8.265, 5.526], [9.754, 4.547, 4.422], [11.011, 3.205, 11.066], [10.261, 4.598, 8.878], [9.922, 7.338, 3.274], [5.924, 10.269, 0.517], [7.279, 4.962, 4.848], [1.876, 0.935, 7.739], [9.104, 1.244, 4.95], [1.558, 9.184, 9.457], [3.386, 9.17, 4.815], [8.743, 6.679, 0.247], [2.456, 2.759, 9.459], [9.606, 0.538, 7.454], [0.051, 6.298, 7.08], [10.784, 8.975, 0.495], [4.667, 9.037, 2.533], [7.107, 5.533, 2.259], [3.363, 4.543, 5.702], [2.574, 3.291, 1.419], [8.121, 4.339, 10.762], [0.156, 6.622, 9.866], [5.455, 4.418, 0.586], [1.877, 8.644, 2.287], [4.566, 4.264, 3.243], [8.27, 0.308, 1.073], [9.571, 4.546, 1.948], [1.474, 0.92, 1.36], [4.128, 8.538, 10.965], [4.593, 6.928, 4.622], [1.122, 1.093, 4.858], [0.971, 3.585, 6.107], [6.849, 10.661, 3.469], [2.985, 5.195, 10.696], [3.648, 9.596, 7.412], [11.042, 0.489, 9.98], [3.447, 6.44, 1.937], [6.433, 7.719, 1.003], [5.243, 7.902, 8.233], [1.514, 6.286, 4.224], [10.381, 9.116, 8.079], [1.856, 5.066, 8.366], [4.465, 4.2, 8.635], [0.827, 3.655, 3.282], [0.317, 8.98, 4.871], [6.074, 6.226, 9.795], [6.277, 10.313, 8.979], [8.666, 9.978, 9.967], [2.651, 7.28, 6.63], [5.432, 6.218, 6.736], [7.717, 7.139, 7.868], [6.914, 1.781, 9.712]], "Si": [[8.745, 1.55, 6.534], [9.89, 8.593, 4.364], [3.058, 4.323, 9.347], [3.062, 1.335, 8.808], [6.304, 6.341, 8.185], [0.325, 5.729, 8.565], [5.277, 8.838, 1.01]], "Ta": [[0.779, 2.58, 1.565], [7.239, 0.138, 10.469], [4.444, 7.982, 6.415], [10.831, 9.761, 9.83], [8.106, 4.322, 3.228], [5.168, 10.13, 4.14], [3.878, 4.633, 1.524], [6.974, 5.667, 0.266]]}}, "run_times": ["melt and quench on the learned potential PET-MAD-S 1.6 (with VASP's single points, to correct its pressure), 6 runs (96 to 99 atoms): 5,484 to 6,469 s each on 4 vCPUs (AMD EPYC).", "r²SCAN+rVV10 relaxation in VASP, 6 runs (96 to 99 atoms): 451 to 2,777 s each on 16 vCPUs (AMD EPYC, Intel Xeon).", "r²SCAN response to a field in VASP, 4 runs (98 to 99 atoms): 1,423 to 3,649 s each on 16 vCPUs (AMD EPYC, Intel Xeon).", "r²SCAN+rVV10 force constants in VASP, 4 runs (98 to 99 atoms): 744 to 1,564 s each on 16 vCPUs (AMD EPYC, Intel Xeon).", "r²SCAN+rVV10 elastic constants in VASP, 6 runs (96 to 99 atoms): 755 to 6,567 s each on 16 vCPUs (AMD EPYC, Intel Xeon).", "HSE06 levels in VASP, 4 runs (98 to 99 atoms): 221 to 335 s each on 16 vCPUs (AMD EPYC).", "r²SCAN optical spectrum in VASP, 4 runs (98 to 99 atoms): 553 to 999 s each on 16 vCPUs (AMD EPYC, Intel Xeon)."]}